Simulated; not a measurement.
{"formula": "SrZrO3", "space_group": "Pnma", "property": "relaxed structure and ground state", "method": {"name": "r²SCAN", "program": "ABINIT 10.8.3", "in_general": "The crystal is relaxed with density functional theory in ABINIT, a plane-wave PAW code, using r²SCAN, a meta-GGA functional, with spin. DFT starts from a learned potential's guess (PET-MAD or PET-OMat) where that lies near the starting structure, and from the starting structure too where the guess goes far. A few collinear magnetic orders are tried wherever a moment survives, and the relaxation keeps the starting symmetry unless such an order lowers it. All this is at 0 K, for perfectly ordered crystals, without zero-point energy, spin–orbit coupling, a Hubbard U or long-range dispersion forces. ABINIT's PAW files are the JTH set, which was made with PBE.", "caveats": ["With this program's PAW files, the formation energies of some oxides, nitrides and fluorides lay 0.04 to 0.07 eV per atom from another program's in tests."]}, "structure": {"cell": {"a": 5.836, "b": 8.205, "c": 5.791}, "sites": [["Sr", "4c", 0.0303, 0.25, 0.4934], ["Zr", "4a", 0, 0, 0], ["O", "4c", 0.4815, 0.25, 0.5745], ["O", "8d", 0.2147, 0.5393, 0.7145]], "relaxed_in": "r²SCAN", "starting_structure": "a measured one from the Crystallography Open Database", "before_relaxation": {"space_group": "Pnma", "cell": {"a": 5.811, "b": 8.196, "c": 5.791}, "sites": [["Sr", "4c", 0.0242, 0.25, 0.496], ["Zr", "4a", 0, 0, 0], ["O", "4c", 0.488, 0.25, 0.589], ["O", "8d", 0.208, 0.525, 0.7197]]}}, "values": {"volume_Å3_per_atom": 13.87, "density_g_per_cm3": 5.43, "formation_energy_eV_per_atom": -3.599, "band_gap_eV": 4.28, "least_direct_gap_eV": 4.31, "magnetic_order": "none"}, "measured": ["Measured at an unlisted temperature: a = 5.811 Å, b = 8.196 Å and c = 5.791 Å (Cavalcante et al., Solid State Sciences 9, 1020, 2007; COD 1528398). The relaxed volume is 0.5% larger. In the measured cell, the relaxed fractional coordinates put every atom within 0.13 Å of its measured place."], "notes_on_the_results": {"notes": ["Relaxed SrZrO₃: space group Pnma, 20 atoms in the primitive cell, 13.87 Å³ per atom, 5.43 g/cm³", "Neighbours: Sr has 10 O at 2.52 to 3.30 Å [2 more O at 3.45 Å]. Zr has 6 O at 2.10 Å [ZrO₆ octahedron]. O1 has 2 Zr at 2.10 Å (156° apart) and 4 Sr (2 at 2.52 to 2.67 and 2 at 3.24 to 3.30 Å). O2 has 2 Zr at 2.10 Å (156° apart) and 3 Sr (1 at 2.55, 1 at 2.80 and 1 at 2.90 Å). The shortest Sr–Zr distance is 3.42 Å.", "Formation energy: −3.599 eV per atom, from fcc Sr (space group Fm-3m, ferromagnetic in r²SCAN, unlike the real metal; the moments lower it by about 8 meV per atom), ω-Zr (space group P6/mmm, lower in r²SCAN than its usual form) and O₂ molecules.", "Magnetism: no moments survive from a start with parallel spins.", "Band gap (r²SCAN): 4.28 eV, indirect, from a point near k = (0, 0.08, 0.12) to Γ. At their nearest, the two edges' k-points lie 0.15 Å⁻¹ apart. The least direct gap is 4.31 eV, at Γ. Here k is in the reciprocal axes of the conventional cell."]}, "run_times": {"this_calculation": ["ABINIT, r²SCAN single point, 2 runs (20 atoms): 3.6 min (72 k-points) and 5.8 min (24 k-points, spin-polarised, light settings) on 16 vCPUs (AMD EPYC).", "The learned potential PET-OMat, finite-difference Hessian to precondition DFT's relaxation (20 atoms): 14 s on 4 vCPUs (Intel Xeon).", "ABINIT, r²SCAN relaxation (20 atoms, 24 k-points, 2 steps): 3.6 min on 16 vCPUs (AMD EPYC).", "ABINIT, r²SCAN single point with band energies (20 atoms, 36 k-points, bands at 113 k-points): 6.2 min on 16 vCPUs (AMD EPYC).", "Together these used 5.1 vCPU-hours."]}}